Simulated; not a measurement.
{"formula": "NiPt3", "space_group": "Pmm2", "property": "plasma frequency and Fermi velocity", "method": {"name": "r²SCAN", "program": "The DFT code and BoltzTraP2 26.3.1", "known_error": "In our tests on 28 metals, its plasma frequencies missed the measured ones by 13% in the median and were mostly too high, most of all in the magnets Fe and FeSn, at 1.7 and 2.6 times the measured."}, "notes": ["BoltzTraP2 interpolated the bands from 10665 irreducible k-points. The sums over the Fermi surface are at 300 K, without spin–orbit coupling. The plasma frequency is Drude's, unscreened. All electrons are taken to have one mean free path λ, which isn't calculated. Correlations that make electrons heavier are left out.", "These are the figures of the magnetic order that is given, and can change much with that order.", "The remaining notes are on the crystal's structure and ground state.", "r²SCAN can give a metal moments that are too large, or that the real one lacks, and can choose the wrong order."], "values": {"plasma_frequency_eV": 5.92, "rms_fermi_velocity_1e5_m_per_s": 4.1, "resistivity_times_mean_free_path_1e-16_ohm_m2": 6.79, "lowest_plasma_frequency_eV": 4.68, "highest_plasma_frequency_eV": 7.04, "resistivity_times_mean_free_path_along_best_axis_1e-16_ohm_m2": 5.03, "resistivity_times_mean_free_path_along_worst_axis_1e-16_ohm_m2": 9.13, "spin_polarisation_of_current_percent": 14}, "structure": {"cell": {"a": 2.722, "b": 4.574, "c": 4.665}, "sites": [["Ni", "1a", 0, 0, 0], ["Pt", "1b", 0, 0.5, 0.3409], ["Pt", "1c", 0.5, 0, 0.4915], ["Pt", "1d", 0.5, 0.5, 0.8431]], "relaxed_in": "r²SCAN", "starting_structure": "a calculated one from the Alexandria database"}, "ground_state": {"method": "r²SCAN", "program": "dft", "energy_above_hull_meV_per_atom": 93, "magnetic_order": "ferromagnetic"}, "notes_on_the_results": {"notes": ["The plasma frequency is 7.04 eV along a, 5.81 along c and 4.68 along b, with a root mean square of 5.92.", "The resistivity times λ is 5.03 × 10⁻¹⁶ Ω m² along a, 7.49 along c and 9.13 along b, with a harmonic mean of 6.79.", "The mean plasma frequency is 4.47 eV for the majority spin and 3.89 eV for the minority spin, which add in squares. In these sums the two spins have 0.35 and 0.82 states per eV and atom, with root-mean-square velocities of 5.66 and 3.21 × 10⁵ m/s. With one relaxation time, the current's spin polarisation is 14%, in favour of the majority spin.", "The remaining notes are on the crystal's structure and ground state.", "Another structure of this formula, one built by analogy with a form of CoPt₃, in space group R-3m, lies 90 meV per atom below the crystal."]}, "run_times": {"this_property": ["r²SCAN single point with band energies, 26 runs (4 atoms, 3,744 k-points, spin-polarised): from 24 s (bands at 821 k-points) to 44 s (bands at 820 k-points) on 16 vCPUs (AMD EPYC), summing to 16 min.", "BoltzTraP2, band interpolation and Boltzmann transport, 3 runs (4 atoms, 17 bands): from 35 s (208 irreducible k-points) to 49 s (1,420 irreducible k-points) on 4 vCPUs (AMD EPYC), summing to 2.0 min.", "BoltzTraP2, band interpolation and Boltzmann transport, 2 runs (4 atoms, 17 bands): 93 s (3,878 irreducible k-points) and 7.3 min (10,665 irreducible k-points) on 32 vCPUs (AMD EPYC).", "Together these used 9.1 vCPU-hours."]}}